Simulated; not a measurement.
{"material": "A free film of wurtzite (P6₃mc) GaN with (0001) faces, 3 layers of cations thick, in a 2×2 cell, at its crystal's own lattice, with 1 × (N³⁻ added on the polarisation's positive face and N³⁻ taken off on its negative one) in the cell", "series": ["A free film of a compound in the phase wurtzite (P6₃mc) with (0001) faces, 3 layers of cations thick, in a 2×2 cell, at its crystal's own lattice, with 1 × (N³⁻ added on the polarisation's positive face and N³⁻ taken off on its negative one) in the cell. What changes is the compound.", "A free film of wurtzite (P6₃mc) GaN with (0001) faces, in a 2×2 cell, at its crystal's own lattice, with 1 × (N³⁻ added on the polarisation's positive face and N³⁻ taken off on its negative one) in the cell. What changes is the thickness.", "A free film of wurtzite (P6₃mc) GaN with (0001) faces, 3 layers of cations thick, in a 2×2 cell, at its crystal's own lattice. What changes is what cancels the polarisation's bound charge."], "method": "Plane-wave PAW DFT in VASP 6.6.1, with static nuclei and a 600 eV cutoff, on a neutral periodic film of Ga12N12 with 14 Å of vacuum and a dipole correction. It was cut from the crystal's r²SCAN+rVV10 structure (indexed on a cell of 3.185, 3.185 and 5.188 Å at 90.0°, 90.0° and 120.0°), with a face of 6.369 × 6.369 Å at 60.0°. Energies are on a 3×3 k-mesh. There is no vibrational energy, substrate or electrode. The learned potential PET-MAD, with an electrostatic term of ours, relaxed 738 arrangements of a face on 1 cut of the crystal, with the inside held, and then 24 whole films. With its steps, r²SCAN+rVV10 relaxed 4 structures, and this is the lowest that keeps the phase. The others ended +0.05, +0.08 and +0.08 eV from it. No larger cell was searched, and no other phase unless the film fell into it. Its cations were cut only as they can be in the face's smallest cell. Every atom was free, with no symmetry. The other functionals' values are single points on that structure and on its crystal's. By our own marks, a film keeps its phase if at most a twentieth of its middle layers' bonds break, as few are new, and as vectors they lie within 0.28 Å of the crystal's on average. A bond that moves by over 1.2 Å counts as broken.", "known_errors": ["We have no measured energy for this sort of ending.", "The crystals' ionisation energies in HSE06, one-shot or self-consistent, against 9 from photoemission on oxides and GaN: 7% off on average (our mark is 10%), and 3 are too large in size; the changes between them are 71% off (mark 50%), and 24 of 27 go the right way. This missed our marks.", "A search with twice the effort, from another seed, found a lower form, by over 0.02 J/m², in 3 of 34 films with an ending or moved ions that keep their phase. The largest gain was 0.09 J/m², or 8% of their mean surface energy.", "The records give the forms so found, but a film with no such start may have missed as much.", "In PBEsol, Quantum ESPRESSO's energies for each area differ from VASP's by 1.1% on average, in 82 of our bare films.", "On average over the 22 of our bare GaN films that had both, one-shot HSE06 differs from self-consistent HSE06 by 0.2% in the energy for each area, +0.15 eV (+2.4%) in the ionisation energy and -0.00 eV (-0.1%) in the gap."], "doubts": ["Some of these results are doubtful; see the notes after them."], "thickness_at_the_crystal's_density_nm": 0.78, "r²SCAN+rVV10_phase": "Of the 32 bonds that its middle has as cut, it has broken 0, and it has made 0 new. As vectors they lie 0.21 Å from the crystal's. The coordination there is 3.9. So it keeps its phase.", "energies": {"about": "The film's energy over that of its crystal, for the area of its two faces, so it's their mean.", "surface_energy_J_per_m2": {"r²SCAN+rVV10": 2.995, "r²SCAN": 2.769, "PBEsol": 2.612, "LDA": 2.807, "spread_as_percent_of_the_main_value": 13}, "the_compound's_usual_phase": "wurtzite (P6₃mc)", "the_film's_energy_over_that_phase's_crystal_meV_per_cation": {"r²SCAN+rVV10": 1094.5, "r²SCAN": 1012.1, "PBEsol": 954.6, "LDA": 1026.0}, "energy_of_the_change_from_the_bare_film_eV": {"for": "each pair of charges", "r²SCAN+rVV10": 3.782, "r²SCAN": 3.708, "PBEsol": 3.626, "LDA": 4.104, "methods_agree_on_the_sign": "yes"}}, "r²SCAN+rVV10_stress": {"about": "The film's stress beyond its crystal's, as the mean of its two faces. It's positive where a face would shrink, and x is along the cell's first axis.", "surface_stress_N_per_m": {"xx": -0.32, "yy": -0.33, "xy": -0.01}}, "r²SCAN+rVV10_polarisation": {"the_crystal's_bound_charge_by_formal_charges": "2.96 e on each face of the cell (135 μC/cm²), positive on the top", "opposite_charge_of_the_moved_ions_e": 3, "cations'_mean_shift_against_the_anions_along_x_y_and_the_normal_A": {"in_the_crystal": [0.0, 0.0, 0.64], "in_the_film's_middle": [0.004, -0.002, 0.607]}, "about_that_shift": "The film's is only rough, and can be about 0.1 Å off. It's taken from the anions that are bonded to its middle cations, so it weighs them unevenly and takes in the next layers too."}, "levels_eV": {"the_top's_vacuum_over_the_bottom's": {"r²SCAN+rVV10": -0.69, "r²SCAN": -0.69, "PBEsol": -0.72, "LDA": -0.74}, "a_triplet's_energy_over_this_state_in_r²SCAN+rVV10": "about 0.7. "}, "r²SCAN+rVV10_structure": {"about": "Coordinations are Hoppe's effective ones, with their weighted bond lengths. An anion's charge is Bader's, with its hydrogens'. A face's anions are those down to 1.2 Å under its outer layer of cations.", "space_group_within_0.05_A": "Cm", "its_cut_leaves_two_like_faces": false, "the_crystal": {"coordination": 4.0, "bond_A": 1.949, "bader_charge_e": 1.62, "anions": ["8 N on 4 cations at 1.95 Å, -1.62 e"]}, "layers_of_cations_from_the_top": {"coordination": [3.7, 3.9, 3.1], "bond_A": [1.965, 1.949, 1.885], "bader_charge_e": [1.54, 1.61, 1.47]}, "spacings_between_them_A": [2.607, 2.591], "their_changes_from_the_crystal's_percent": [0.5, -0.1], "each_face's_anions_and_any_foreign_ones_inside": {"top": ["1 N on 3 cations at 2.00 Å, -1.35 e", "4 N on 4 cations at 1.97 Å, -1.57 e"], "bottom": ["3 N on 3 cations at 1.86 Å, -1.49 e"]}, "cell_A": [[6.369, 0.0, 0.0], [3.185, 5.516, 0.0], [0.0, 0.0, 21.1]], "fractional_positions": {"N": "0.5008 0.5033 0.6683; 0.8365 0.8354 0.5968; 0.8415 0.3329 0.5742; 0.3369 0.8382 0.5730; 0.3369 0.3323 0.5730; 0.1586 0.6744 0.4575; 0.6736 0.6710 0.4565; 0.6736 0.1627 0.4565; 0.1621 0.1726 0.4520; 0.3439 0.3388 0.3375; 0.3439 0.8246 0.3375; 0.8482 0.8295 0.3317", "Ga": "0.6529 0.2027 0.6155; 0.6529 0.6517 0.6155; 0.2038 0.6518 0.6147; 0.1719 0.1677 0.5866; 0.8394 0.8340 0.4950; 0.8316 0.3379 0.4822; 0.3335 0.8324 0.4804; 0.3335 0.3415 0.4804; 0.6598 0.7084 0.3635; 0.6598 0.1391 0.3634; 0.1705 0.6684 0.3601; 0.2161 0.1456 0.3597"}}, "notes_on_the_results": {"doubts": ["The gap of the film is closed in r²SCAN+rVV10, so electrons may have moved between its faces or into empty states. Its k-mesh is then too coarse, so its energies and the vacuum's step are unsure, and no band edge is given.", "Its polar shift is only rough, and can be off by up to 40% of the crystal's. It's taken from its middle cations' bonded anions alone, as the film is too thin or too rearranged for their whole cages.", "The bare film leaves this phase, so the energy of the change from it includes that, and is only rough. "]}, "run_times": ["a search of the faces with the learned potential PET-MAD, 5 runs (6 to 24 atoms): 52 to 249 s each on 16 vCPUs (AMD EPYC, Intel Xeon).", "relaxations with the learned potential PET-MAD (24 atoms): 21 s on 8 vCPUs (Intel Xeon).", "a film's PBEsol single point in Quantum ESPRESSO (6 atoms): 62 s on 8 vCPUs (AMD EPYC).", "a crystal's PBEsol single point in Quantum ESPRESSO (4 atoms): 38 s on 8 vCPUs (AMD EPYC)."]}